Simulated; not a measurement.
{"formula": "La2Cu3AgGe4", "space_group": "P-4m2", "property": "Bader charges", "method": {"name": "r²SCAN, with Bader's analysis of the density", "program": "our DFT code", "known_error": "In our tests on over 100 crystals, our DFT code's and VASP's mean charges of an element differed by 0.01 e in the median, and by about 0.3 e at most, in perchlorates, where our DFT code's match a calculation with all the electrons."}, "notes": ["Sites are numbered by element in the order of the structure's list, and are given only where an element's atoms differ by 0.05 e or more.", "A Bader charge is not an oxidation state: in a salt it's usually smaller, and in an alloy it also counts how the atoms share the space.", "Our own script averages the atoms' charges, and gives any maximum of the density on a bond between two like atoms of a non-metal or metalloid to those atoms.", "Electrons between the atoms, as in an electride, count as an atom's unless the density has a maximum there."], "values": {"mean_charges_e": {"La": 1.55, "Cu": -0.25, "Ag": -0.38, "Ge": -0.49}, "charges_of_unlike_sites_e": {"Cu1": -0.13, "Cu2": -0.32, "Ge1": -0.4, "Ge2": -0.41, "Ge3": -0.58}, "mean_basin_volumes_Å3": {"La": 21.8, "Cu": 15.1, "Ag": 19.4, "Ge": 20.0}}, "structure": {"cell": {"a": 4.319, "c": 10.096}, "sites": [["La", "2g", 0, 0.5, 0.2559], ["Cu", "1a", 0, 0, 0], ["Cu", "2g", 0, 0.5, 0.6205], ["Ag", "1b", 0.5, 0.5, 0], ["Ge", "1c", 0.5, 0.5, 0.5], ["Ge", "1d", 0, 0, 0.5], ["Ge", "2g", 0, 0.5, 0.8603]], "relaxed_in": "r²SCAN", "starting_structure": "a calculated one from the Alexandria database"}, "ground_state": {"method": "r²SCAN", "program": "our DFT code", "energy_above_hull_meV_per_atom": 48, "magnetic_order": "none"}, "run_times": {"this_property": ["Our DFT code, r²SCAN single point with Bader charges (10 atoms, 486 k-points): 53 s on 4 vCPUs (AMD EPYC)."]}}